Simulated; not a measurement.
{"formula": "Sc2Ti2BiSb", "space_group": "I4mm", "property": "electric field gradients and quadrupole couplings", "method": {"name": "r²SCAN", "program": "dft", "known_error": "In our tests on 74 crystals, none a known magnet or with a U, 83 quadrupole couplings lay typically 10% from the measured ones, but small ones can be far off, and in four salts with nearly degenerate d orbitals Fe's Mössbauer splittings were mostly 1.6 to 3 times too large."}, "notes": ["The gradients are for atoms at rest. Vzz is the tensor's principal value of largest size. A coupling is the size of eQVzz/h, for the isotope's tabulated quadrupole moment Q (Stone, IAEA, INDC(NDS)-0833, 2021, and for Bi arXiv:2503.19488). A site's number counts its element's sites in the structure's order. The gradients are calculated with harder PAW data than usual, which can change the gradients at elements other than Bi by about a tenth.", "Spin–orbit coupling is left out, which can move the gradients at and beside Bi and Sb. In our tests it moved some heavy elements' by next to nothing, and Bi's in Bi₂Se₃ by over half.", "The gradients are those of the magnetic state, whose order, uneven filling of the orbitals or slight distortion can give a site a gradient or an asymmetry that the structure's symmetry forbids. Where it makes a site's atoms differ, the largest is given. An NQR line leaves out the hyperfine field of that order, which would split it.", "The remaining notes are on the crystal's structure and ground state.", "r²SCAN can give a metal moments that are too large, or that the real one lacks, and can choose the wrong order."], "caution": "Some of these results are doubtful; see the notes after them.", "values": {"sites": {"Sc1": {"Vzz_1e21_V_per_m2": -2.06, "asymmetry": 0.04, "isotope": "45Sc", "quadrupole_coupling_size_MHz": 11.0, "highest_NQR_line_MHz": 2.35}, "Sc2": {"Vzz_1e21_V_per_m2": -2.51, "asymmetry": 0.04, "isotope": "45Sc", "quadrupole_coupling_size_MHz": 13.3, "highest_NQR_line_MHz": 2.86}, "Ti": {"Vzz_1e21_V_per_m2": -3.33, "asymmetry": 0.25, "isotope": "49Ti", "quadrupole_coupling_size_MHz": 19.9, "highest_NQR_line_MHz": 4.23}, "Bi": {"Vzz_1e21_V_per_m2": 5.56, "asymmetry": 0.52, "Vzz_axis": "along c (towards a neighbouring Sc)", "isotope": "209Bi", "quadrupole_coupling_size_MHz": 56.7, "highest_NQR_line_MHz": 9.24}, "Sb": {"Vzz_1e21_V_per_m2": -0.61, "asymmetry": 0.89, "isotope": "121Sb", "quadrupole_coupling_size_MHz": 7.98, "highest_NQR_line_MHz": 2.15}}}, "structure": {"cell": {"a": 4.141, "c": 15.357}, "sites": [["Sc", "2a", 0, 0, 0], ["Sc", "2a", 0, 0, 0.3383], ["Ti", "4b", 0, 0.5, 0.1645], ["Bi", "2a", 0, 0, 0.8041], ["Sb", "2a", 0, 0, 0.5312]], "relaxed_in": "r²SCAN", "starting_structure": "a calculated one from the Open Quantum Materials Database"}, "ground_state": {"method": "r²SCAN", "program": "dft", "energy_above_hull_meV_per_atom": 47, "magnetic_order": "antiferromagnetic"}, "notes_on_the_results": {"notes": ["By Löwdin's projections, Bi's p orbital along the axis of Vzz holds 1.36 electrons, and the two across it 1.35 each on average. These counts move charge from anions to cations, so they compare only between sites with like neighbours, and to about 0.03 electron. In our tests an imbalance of under 0.2 electron followed the gradient poorly.", "At Sc1, Sc2, Ti and Sb, a coarser mesh of k-points may change the gradient by up to a quarter, or by 0.04 × 10²¹ V/m² where it is small.", "Where the asymmetry is near 1, Vzz's sign and axis say little.", "The remaining notes are on the crystal's structure and ground state.", "In its magnetic order, a distortion strains the crystal by up to 0.3%, which is averaged out in the structure that is given."]}, "run_times": {"this_property": ["r²SCAN single point with electric field gradients, 2 runs (12 atoms, spin-polarised, 800 eV cutoff): 2.1 min (420 k-points) and 3.0 min (864 k-points) on 16 vCPUs (AMD EPYC).", "r²SCAN single point (12 atoms, 420 k-points, spin-polarised): 82 s on 16 vCPUs (AMD EPYC).", "Together these used 1.7 vCPU-hours."]}}